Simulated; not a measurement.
{"formula": "Sc2MgIr4Ga", "space_group": "P4/mmm", "property": "optical response and colour of a metal", "method": {"name": "r²SCAN", "program": "dft", "known_error": "In our tests on 21 metals, its reflectance near 633 nm missed the measured one by 4 percentage points in the median, but by 19 to 28 in copper, TiN and AuAl₂, and in an earlier test by 38 in VN."}, "notes": ["The spectrum is that of independent particles, without local fields or spin–orbit coupling. The free electrons' damping isn't calculated, but taken as 0.1 eV. The transitions between bands are smeared by 0.1 eV, and their lifetimes, which would smooth peaks and dips, are left out.", "A reflectance is a flat surface's at normal incidence, and the colour is that of its mirror reflection in daylight. They and ε are means over polarisations. The film is free-standing and has that mean ε, and the sunlight is AM1.5G. The sphere is far smaller than the wavelength, and a value for a range is a mean over photon energy.", "The lowest plasmon is taken as the first energy at which ε₁ rises through zero with an ε₂ under 2, or under 5 if that zero is sharp. The strongest peak of energy loss can lie far higher. Over 8 eV ε₁ often grazes zero, so the plasmon can be many eV wide, and another zero could have counted. Its energy hasn't been tested against measurement."], "values": {"unscreened_plasma_energy_of_free_electrons_eV": 5.35, "polarisation_of_plasmon_and_onset": "none, as they are those of the mean ε", "lowest_plasmon_eV": 13.6, "interband_onset_eV": null, "reflectance_percent": {"450 nm": 42, "550 nm": 58, "633 nm": 61, "650 nm": 61}, "permittivity_at_633_nm": {"ε1": -5.1, "ε2": 24}, "interband_ε2": {"0.5 eV": 9.5, "0.75 eV": 11, "1 eV": 16, "1.25 eV": 26, "1.5 eV": 32, "2 eV": 23, "3 eV": 12, "5 eV": 16}, "plasmonic_quality_−ε1/ε2_at_633_nm": 0.21, "colour_CIELAB": {"L*": 80, "a*": 0, "b*": 16, "C*": 16}, "sunlight_absorbed_by_an_opaque_piece_percent": 43, "daylight_through_a_10_nm_film_percent": 27, "width_of_hyperbolic_range_eV": 0.0, "absorption_of_a_small_sphere_in_water_um2_per_um3": {"400 to 700 nm": 17, "700 to 1350 nm": 4.9}, "mean_interband_ε2_from_800_to_2500_nm": 19}, "structure": {"cell": {"a": 4.426, "c": 6.259}, "sites": [["Sc", "1a", 0, 0, 0], ["Sc", "1d", 0.5, 0.5, 0.5], ["Mg", "1b", 0, 0, 0.5], ["Ir", "4i", 0, 0.5, 0.245], ["Ga", "1c", 0.5, 0.5, 0]], "relaxed_in": "r²SCAN", "starting_structure": "a calculated one from the Open Quantum Materials Database"}, "ground_state": {"method": "r²SCAN", "program": "dft", "energy_above_hull_meV_per_atom": 4, "magnetic_order": "none"}, "notes_on_the_results": {"notes": ["The free electrons' plasma energy is 5.35 eV (5.4 across c and 5.3 along c). The mean ε₁ first rises through zero at 1.00 eV, but with an ε₂ of 19 that is too damped to count as a plasmon. The lowest zero that is sharp, or has little loss, is the plasmon at 13.60 eV.", "Up to 8 eV, the mean ε₂ of the transitions between bands has local peaks of 32 at 1.5 eV and 17 at 4.8 eV. It is already over 1 at 0.3 eV, the lowest energy that is looked at, so no onset is given. A clear window, in which it stays under 1 just above the plasmon, is looked for only where the plasmon lies under 5 eV.", "Between 0.5 and 5 eV, a small sphere of it in water absorbs with its most prominent peak at 2.51 eV, where its cross-section for each volume is 25 μm² per μm³ and ε is −0.31 + 8.5i for the polarisation that absorbs most. By 5 eV that cross-section has risen further, to 34. The sphere's plasmon needs ε₁ near −3.5 and a small ε₂.", "From 1.56 eV to 1.67 eV, ε₁ is negative for one polarisation and positive for another. But to count as hyperbolic it has to be larger in size than ε₂ in both, and no such range is 0.05 eV wide. Within that stretch it comes nearest at 1.60 eV, where ε is 1.2 + 31i across c and −1.1 + 32i along c."]}, "run_times": {"this_property": ["r²SCAN single point with independent-particle optics (8 atoms, 490 k-points, 68 empty bands, k·p interpolation between the k-points): 26 min on 4 vCPUs (AMD EPYC)."]}}